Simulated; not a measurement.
{"formula": "NiAs2", "space_group": "Pa-3", "property": "plasma frequency and Fermi velocity", "method": {"name": "r²SCAN", "program": "The DFT code and BoltzTraP2 26.3.1", "known_error": "In our tests on 28 metals, its plasma frequencies missed the measured ones by 13% in the median and were mostly too high, most of all in the magnets Fe and FeSn, at 1.7 and 2.6 times the measured."}, "notes": ["BoltzTraP2 interpolated the bands from 69 irreducible k-points. The sums over the Fermi surface are at 300 K, without spin–orbit coupling. The plasma frequency is Drude's, unscreened. All electrons are taken to have one mean free path λ, which isn't calculated. Correlations that make electrons heavier are left out.", "The remaining notes are on the crystal's structure and ground state.", "The measured crystal that matches it was made under high pressure, and may be only metastable at normal pressure.", "A real form can lie above another if it is made at high pressure or temperature. DFT can also misrank two forms, as r²SCAN puts rutile above anatase, and hcp Co above bcc."], "structure": {"cell": {"a": 5.75}, "sites": [["Ni", "4a", 0, 0, 0], ["As", "8c", 0.3781, 0.3781, 0.3781]], "relaxed_in": "r²SCAN", "starting_structure": "a measured one from the Crystallography Open Database"}, "values": {"plasma_frequency_eV": 2.39, "rms_fermi_velocity_1e5_m_per_s": 3.97, "resistivity_times_mean_free_path_1e-16_ohm_m2": 35.6}, "ground_state": {"method": "r²SCAN", "program": "dft", "energy_above_hull_meV_per_atom": 18, "magnetic_order": "none"}, "notes_on_the_results": {"notes": ["On their own k-mesh, these sums have 0.22 states per eV and atom at the Fermi level.", "The remaining notes are on the crystal's structure and ground state.", "The crystal lies 18 meV per atom above another structure of this formula, a measured one (COD 9012572) in space group Pnnm."]}, "run_times": {"this_property": ["r²SCAN single point with band energies, 2 runs (12 atoms, 250 k-points): 16 s (bands at 35 k-points) and 19 s (bands at 69 k-points) on 4 vCPUs (AMD EPYC).", "r²SCAN single point with band energies (12 atoms, 250 k-points, bands at 320 k-points): 18 s on 16 vCPUs (AMD EPYC).", "BoltzTraP2, band interpolation and Boltzmann transport, 2 runs (12 atoms, 6 bands): 4 s (35 irreducible k-points) and 5 s (69 irreducible k-points) on 4 vCPUs (Intel Xeon).", "Together these used 7.7 vCPU-minutes."]}}